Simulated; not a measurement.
{"subject": "Diffusion of Si in place of Hf, with one Hf vacancy, at charge -4, along the (110) twin boundary of HfO2 (monoclinic)", "series": ["Vacancies, alone or with a guest, diffusing along the (110) twin boundary of HfO2 (monoclinic), in which the moving element or its charge changes", "Diffusion of Si in place of Hf, with one Hf vacancy, at charge -4, along grain boundaries of HfO2 (monoclinic), in which the boundary changes"], "method": "Plane-wave PAW r²SCAN, at a cutoff of 540 eV, with no spin–orbit coupling, zero-point energy, tunnelling or entropy. The periodic cell has 324 sites and one defect, 9.5 Å from its images. Its size is fixed, as are the atoms at its second boundary, 16.4 Å away. The perfect crystal's cell has 240 sites, and meshes that are about as dense. A learned potential proposed the defect's forms and the hops between them, some of several atoms at once, within about 4.5 Å of the boundary. An optimiser of ours then relaxed on r²SCAN's forces the forms that might be lowest, and the forms and saddles of the lowest routes, aiming at 0.03 eV/Å, on 2 k-points and with a Gaussian smearing of 0.01 eV. Those runs had no spin. For some lesser hop it found only a path that stays under the route's top, and no saddle. Hops in which atoms pass from site to site in a ring round the cell were left out. Each relaxed hop was traced from end to end, in steps that move no atom by more than about 0.7 Å, so a short one may have no points but its ends and its top. No frequencies were calculated. Each energy is a single point on 2 k-points, with a search for lower electronic states, extrapolated from a smearing of 0.01 eV. In the hybrids that search is the program's lighter one. The other methods are such single points on r²SCAN's deciding structures, on 2 k-points, scaled to their own volume of HfO2: HSE06 (510 eV, lengths × 1), DD-PBE0 (510 eV, lengths × 1.001) and PBEsol (510 eV, lengths × 0.9974). Lengths, charges and moments are r²SCAN's. DD-PBE0 is a dielectric-dependent hybrid, whose share of exact exchange, 0.22, is one over r²SCAN's electronic permittivity of the host. The cell's charge is fixed, on a uniform background, with no correction for its images. Levels are means over the k-points, counted from the perfect crystal's valence edge. One with little share near the defect is the host's. The cell's charge bends the bands, and so shifts them by tenths of an eV or more. A route is a chain of hops that carries Si on without end, at least partly along the named direction, and its migration barrier is its highest point over that defect's lowest form. A guest and its vacancy or extra atom travel together, within about half the cell's width, so routes on which they part are left out. Of the host's atoms only Hf was sent from site to site, so forms and routes with antisites weren't sought, though any that turned up count. They could raise or lower the barrier. Each migration barrier counts from the lowest state in its own cell, so where the boundary binds the mover it can have a higher one than the crystal and still carry more.", "known_errors": "In random cases with a gap, a second search, twice as hard and on another potential, changed the easiest direction's value by 0.14 eV on average (10% of the mean value), and by over 0.1 eV in 2 of 12, and the other direction's by 0.05 eV on average (3% of the mean value), and by over 0.1 eV in 1 of 10. In tests, mostly of metals' grain boundaries, a new search in a cell of about twice the area changed the easiest direction's value by 0.15 eV on average (8% of the mean value), and by over 0.1 eV in 7 of 12, and the other direction's by 0.13 eV on average (6% of the mean value), and by over 0.1 eV in 3 of 11. One ordered boundary or interface at 0 K isn't a real one, which is more disordered and has many routes.", "lab_check": "This sort missed its lab check, of migration barriers in oxides. The mean error of r²SCAN was 2.69 eV for 6 measured activation energies, none in HfO₂ (75% of their size, with all of ours too low). Differences between movers in one oxide were off by 2.33 eV, or 166% of their measured size. A measured one can include the cost of forming the defect, which a migration barrier doesn't.", "clean_boundary": {"method": "r²SCAN", "crystal": "monoclinic", "disorientation_deg": 91.54, "energy_J_m2": 0.547, "excess_volume_A": 0.09, "roomiest_hole_radius_A": 2.13, "roomiest_hole_radius_in_the_bulk_A": 2.03, "repeat_in_coincidence_cells": 1, "found_by": "A search of 1,166 trials on interatomic potentials, ranked by the learned PET-MAD, varied the grains' slide, the boundary's number of atoms and its repeat, at the crystal's composition. r²SCAN relaxed the lowest candidates, and this is the lowest of those that ended soundly, or the simplest that ties with it. A candidate whose thin grains transformed to their middles fell lower, so this form is metastable in this cell."}, "gap_of_the_perfect_crystal_eV": {"r²SCAN": 4.59, "HSE06": 5.68, "DD-PBE0": 6.15, "PBEsol": 4.0}, "in_the_perfect_crystal": [{"defect": "Si in place of Hf, with one Hf vacancy", "searched": {"PET-MAD": {"starts": 73, "forms": 87, "paths": 106}, "r²SCAN": {"forms": 32, "paths": 24}}, "forms": [{"form": "A", "Si": {"neighbours_A": {"O": [1.58, 1.58, 1.66, 1.72]}, "next_atom_beyond_those_A": 2.84, "Voronoi_volume_A3": 7.7, "from_the_nearest_Hf_site_A": 1.87, "Bader_charge_e": 3.32}, "emptiest_Hf_site_before_it_was_emptied": {"neighbours_A": {"O": [2.04, 2.05, 2.14, 2.14, 2.16, 2.24, 2.25]}, "next_atom_beyond_those_A": 3.31, "Voronoi_volume_A3": 9.2}, "nearest_atom_to_that_site_now_A": 1.95, "Si_to_that_A": 1.95, "levels": {"r²SCAN": {"highest_filled": {"eV": 0.16, "share_near_the_defect": 0.57}, "lowest_empty": {"eV": 4.64, "share_near_the_defect": 0.02}}, "HSE06": {"highest_filled": {"eV": 0.18, "share_near_the_defect": 0.56}, "lowest_empty": {"eV": 5.74, "share_near_the_defect": 0.01}}}, "over_the_lowest_form_eV": {"r²SCAN": 0.0}}, {"form": "B", "Si": {"neighbours_A": {"O": [1.64, 1.67, 1.84, 1.84, 1.9]}, "next_atom_beyond_those_A": 2.65, "Voronoi_volume_A3": 6.8, "from_the_nearest_Hf_site_A": 0.46, "Bader_charge_e": 3.28}, "emptiest_Hf_site_before_it_was_emptied": {"neighbours_A": {"O": [2.04, 2.05, 2.14, 2.14, 2.16, 2.24, 2.25]}, "next_atom_beyond_those_A": 3.31, "Voronoi_volume_A3": 9.2}, "nearest_atom_to_that_site_now_A": 2.13, "Si_to_that_A": 4.02, "levels": {"r²SCAN": {"highest_filled": {"eV": 0.61, "share_near_the_defect": 0.85}, "lowest_empty": {"eV": 4.63, "share_near_the_defect": 0.03}}}, "over_the_lowest_form_eV": {"r²SCAN": 1.43}}, {"form": "C", "Si": {"neighbours_A": {"O": [1.66, 1.7, 1.81, 1.84, 1.85]}, "next_atom_beyond_those_A": 3.01, "Voronoi_volume_A3": 7.2, "from_the_nearest_Hf_site_A": 1.29, "Bader_charge_e": 3.29}, "emptiest_Hf_site_before_it_was_emptied": {"neighbours_A": {"O": [2.04, 2.05, 2.14, 2.14, 2.16, 2.24, 2.25]}, "next_atom_beyond_those_A": 3.31, "Voronoi_volume_A3": 9.2}, "nearest_atom_to_that_site_now_A": 2.16, "Si_to_that_A": 2.52, "levels": {"r²SCAN": {"highest_filled": {"eV": 0.35, "share_near_the_defect": 0.7}, "lowest_empty": {"eV": 4.62, "share_near_the_defect": 0.02}}}, "over_the_lowest_form_eV": {"r²SCAN": 1.56}}, {"form": "D", "Si": {"neighbours_A": {"O": [1.66, 1.67, 1.82, 1.82, 1.89]}, "next_atom_beyond_those_A": 2.75, "Voronoi_volume_A3": 6.9, "from_the_nearest_Hf_site_A": 0.5, "Bader_charge_e": 3.29}, "emptiest_Hf_site_before_it_was_emptied": {"neighbours_A": {"O": [2.04, 2.05, 2.14, 2.14, 2.16, 2.24, 2.25]}, "next_atom_beyond_those_A": 3.31, "Voronoi_volume_A3": 9.2}, "nearest_atom_to_that_site_now_A": 2.07, "Si_to_that_A": 3.79, "levels": {"r²SCAN": {"highest_filled": {"eV": 0.55, "share_near_the_defect": 0.79}, "lowest_empty": {"eV": 4.64, "share_near_the_defect": 0.03}}}, "over_the_lowest_form_eV": {"r²SCAN": 2.37}}, {"form": "E", "Si": {"neighbours_A": {"O": [1.68, 1.73, 1.78, 1.81, 1.9]}, "next_atom_beyond_those_A": 2.74, "Voronoi_volume_A3": 7.1, "from_the_nearest_Hf_site_A": 0.44, "Bader_charge_e": 3.29}, "emptiest_Hf_site_before_it_was_emptied": {"neighbours_A": {"O": [2.04, 2.05, 2.14, 2.14, 2.16, 2.24, 2.25]}, "next_atom_beyond_those_A": 3.31, "Voronoi_volume_A3": 9.2}, "nearest_atom_to_that_site_now_A": 2.07, "Si_to_that_A": 3.42, "levels": {"r²SCAN": {"highest_filled": {"eV": 0.33, "share_near_the_defect": 0.83}, "lowest_empty": {"eV": 4.63, "share_near_the_defect": 0.03}}}, "over_the_lowest_form_eV": {"r²SCAN": 2.54}}], "main_hops": [{"hop": 1, "between_forms": ["C", "E"], "atoms_that_move_A": [["Si", 1.1]], "Si_at_the_top": {"neighbours_A": {"O": [1.65, 1.72, 1.75, 1.8]}, "next_atom_beyond_those_A": 2.24, "Voronoi_volume_A3": 7.7, "Bader_charge_e": 3.24}, "levels": {"r²SCAN": {"highest_filled": {"eV": 0.25, "share_near_the_defect": 0.61}, "lowest_empty": {"eV": 4.63, "share_near_the_defect": 0.03}}}, "top_over_its_two_ends_eV": {"r²SCAN": [1.11, 0.13]}, "top_over_the_lowest_form_eV": {"r²SCAN": 2.67}}, {"hop": 2, "between_forms": ["one that isn't listed", "one that isn't listed"], "atoms_that_move_A": [["Hf", 1.68], ["Si", 0.82]], "Si_at_the_top": {"neighbours_A": {"O": [1.65, 1.76, 1.79, 1.81, 1.84]}, "next_atom_beyond_those_A": 2.68, "Voronoi_volume_A3": 6.8, "Bader_charge_e": 3.29}, "levels": {"r²SCAN": {"highest_filled": {"eV": 0.12, "share_near_the_defect": 0.61}, "lowest_empty": {"eV": 4.65, "share_near_the_defect": 0.05}}, "HSE06": {"highest_filled": {"eV": 0.09, "share_near_the_defect": 0.56}, "lowest_empty": {"eV": 5.75, "share_near_the_defect": 0.05}}}, "top_over_the_lowest_form_eV": {"r²SCAN": 3.16}}, {"hop": 3, "between_forms": ["D", "B"], "atoms_that_move_A": [["Hf", 2.46]], "Hf_at_the_top": {"neighbours_A": {"O": [1.9, 2.0, 2.02]}, "next_atom_beyond_those_A": 2.41, "Voronoi_volume_A3": 11.5, "Bader_charge_e": 2.72}, "levels": {"r²SCAN": {"highest_filled": {"eV": 0.5, "share_near_the_defect": 0.78}, "lowest_empty": {"eV": 4.64, "share_near_the_defect": 0.02}}, "HSE06": {"highest_filled": {"eV": 0.5, "share_near_the_defect": 0.78}, "lowest_empty": {"eV": 5.74, "share_near_the_defect": 0.02}}}, "top_over_its_two_ends_eV": {"r²SCAN": [0.84, 1.78]}, "top_over_the_lowest_form_eV": {"r²SCAN": 3.21}}], "lowest_route_in_any_direction": {"hops_in_a_repeat": 14, "repeat_A": 5.29, "highest_hop": 3, "migration_barrier_eV": {"r²SCAN": 3.21, "HSE06": 3.36, "DD-PBE0": 3.32, "PBEsol": 3.08}}}], "at_the_boundary": [{"defect": "Si in place of Hf, with one Hf vacancy", "searched": {"PET-MAD": {"starts": 153, "forms": 193, "paths": 126}, "r²SCAN": {"forms": 61, "paths": 24, "further_tops_looked_at": 29}}, "forms": [{"form": "A", "Si": {"height_A": 3.47, "neighbours_A": {"O": [1.56, 1.65, 1.66, 1.7]}, "next_atom_beyond_those_A": 2.98, "Voronoi_volume_A3": 7.6, "from_the_nearest_Hf_site_A": 1.44, "Bader_charge_e": 3.31}, "emptiest_Hf_site_before_it_was_emptied": {"height_A": 3.45, "neighbours_A": {"O": [2.02, 2.04, 2.11, 2.15, 2.17, 2.27, 2.29]}, "next_atom_beyond_those_A": 3.28, "Voronoi_volume_A3": 9.2}, "nearest_atom_to_that_site_now_A": 2.07, "Si_to_that_A": 2.83, "levels": {"r²SCAN": {"highest_filled": {"eV": 0.59, "share_near_the_defect": 0.64}, "lowest_empty": {"eV": 4.64, "share_near_the_defect": 0.0}}, "HSE06": {"highest_filled": {"eV": 0.63, "share_near_the_defect": 0.62}, "lowest_empty": {"eV": 5.74, "share_near_the_defect": 0.0}}}, "over_the_lowest_form_eV": {"r²SCAN": 0.0}}, {"form": "B", "Si": {"height_A": 0.06, "neighbours_A": {"O": [1.61, 1.63, 1.65, 1.71]}, "next_atom_beyond_those_A": 2.95, "Voronoi_volume_A3": 7.9, "from_the_nearest_Hf_site_A": 0.94, "Bader_charge_e": 3.3}, "emptiest_Hf_site_before_it_was_emptied": {"height_A": 2.05, "neighbours_A": {"O": [2.04, 2.1, 2.11, 2.12, 2.16, 2.24, 2.29]}, "next_atom_beyond_those_A": 3.22, "Voronoi_volume_A3": 9.3}, "nearest_atom_to_that_site_now_A": 2.09, "Si_to_that_A": 2.76, "levels": {"r²SCAN": {"highest_filled": {"eV": 0.53, "share_near_the_defect": 0.67}, "lowest_empty": {"eV": 4.71, "share_near_the_defect": 0.0}}}, "over_the_lowest_form_eV": {"r²SCAN": 0.3}}, {"form": "C", "Si": {"height_A": 0.41, "neighbours_A": {"O": [1.61, 1.64, 1.67, 1.75]}, "next_atom_beyond_those_A": 2.81, "Voronoi_volume_A3": 7.9, "from_the_nearest_Hf_site_A": 1.57, "Bader_charge_e": 3.29}, "emptiest_Hf_site_before_it_was_emptied": {"height_A": 2.05, "neighbours_A": {"O": [2.04, 2.1, 2.11, 2.12, 2.16, 2.24, 2.29]}, "next_atom_beyond_those_A": 3.22, "Voronoi_volume_A3": 9.3}, "nearest_atom_to_that_site_now_A": 2.12, "Si_to_that_A": 2.12, "host_atoms_well_off_their_sites": 1, "levels": {"r²SCAN": {"highest_filled": {"eV": 0.98, "share_near_the_defect": 0.62}, "lowest_empty": {"eV": 4.77, "share_near_the_defect": 0.0}}}, "over_the_lowest_form_eV": {"r²SCAN": 1.62}}, {"form": "D", "Si": {"height_A": 1.62, "neighbours_A": {"O": [1.64, 1.68, 1.69, 1.69]}, "next_atom_beyond_those_A": 2.52, "Voronoi_volume_A3": 7.3, "from_the_nearest_Hf_site_A": 0.64, "Bader_charge_e": 3.28}, "emptiest_Hf_site_before_it_was_emptied": {"height_A": 0.08, "neighbours_A": {"O": [2.0, 2.03, 2.05, 2.08, 2.16, 2.26]}, "next_atom_beyond_those_A": 3.02, "Voronoi_volume_A3": 9.6}, "nearest_atom_to_that_site_now_A": 1.94, "Si_to_that_A": 3.48, "levels": {"r²SCAN": {"highest_filled": {"eV": 0.49, "share_near_the_defect": 0.59}, "lowest_empty": {"eV": 4.78, "share_near_the_defect": 0.0}}}, "over_the_lowest_form_eV": {"r²SCAN": 2.01}}, {"form": "E", "Si": {"height_A": 0.11, "neighbours_A": {"O": [1.6, 1.62, 1.66, 1.67]}, "next_atom_beyond_those_A": 2.6, "Voronoi_volume_A3": 7.3, "from_the_nearest_Hf_site_A": 0.73, "Bader_charge_e": 3.29}, "emptiest_Hf_site_before_it_was_emptied": {"height_A": 2.05, "neighbours_A": {"O": [2.04, 2.1, 2.11, 2.12, 2.16, 2.24, 2.29]}, "next_atom_beyond_those_A": 3.22, "Voronoi_volume_A3": 9.3}, "nearest_atom_to_that_site_now_A": 2.08, "Si_to_that_A": 3.01, "host_atoms_well_off_their_sites": 1, "levels": {"r²SCAN": {"highest_filled": {"eV": 0.52, "share_near_the_defect": 0.05}, "lowest_empty": {"eV": 4.78, "share_near_the_defect": 0.0}}}, "over_the_lowest_form_eV": {"r²SCAN": 3.89}}], "main_hops": [{"hop": 1, "between_forms": ["one that isn't listed", "E"], "atoms_that_move_A": [["Hf", 2.1]], "Hf_at_the_top": {"height_A": 0.3, "neighbours_A": {"O": [1.92, 1.97, 2.01, 2.08]}, "next_atom_beyond_those_A": 2.71, "Voronoi_volume_A3": 11.1, "Bader_charge_e": 2.61}, "levels": {"r²SCAN": {"highest_filled": {"eV": 0.52, "share_near_the_defect": 0.03}, "lowest_empty": {"eV": 4.78, "share_near_the_defect": 0.0}}}, "top_over_the_lowest_form_eV": {"r²SCAN": 4.07}}, {"hop": 2, "between_forms": ["D", "C"], "atoms_that_move_A": [["Hf", 3.8], ["Si", 1.57], ["O", 1.35], ["O", 0.98], ["O", 0.84]], "Si_at_the_top": {"height_A": 1.69, "neighbours_A": {"O": [1.69, 1.72, 1.8, 1.82, 1.84]}, "next_atom_beyond_those_A": 2.57, "Voronoi_volume_A3": 6.8, "Bader_charge_e": 3.28}, "levels": {"r²SCAN": {"highest_filled": {"eV": 0.77, "share_near_the_defect": 0.39}, "lowest_empty": {"eV": 4.77, "share_near_the_defect": 0.0}}, "HSE06": {"highest_filled": {"eV": 0.81, "share_near_the_defect": 0.39}, "lowest_empty": {"eV": 5.88, "share_near_the_defect": 0.0}}}, "top_over_its_two_ends_eV": {"r²SCAN": [2.13, 2.51]}, "top_over_the_lowest_form_eV": {"r²SCAN": 4.14}}, {"hop": 3, "between_forms": ["E", "B"], "atoms_that_move_A": [["Hf", 2.25]], "Hf_at_the_top": {"height_A": 0.4, "neighbours_A": {"O": [1.94, 1.96, 1.98, 2.06, 2.34]}, "next_atom_beyond_those_A": 2.71, "Voronoi_volume_A3": 10.7, "Bader_charge_e": 2.62}, "levels": {"r²SCAN": {"highest_filled": {"eV": 0.55, "share_near_the_defect": 0.53}, "lowest_empty": {"eV": 4.75, "share_near_the_defect": 0.0}}, "HSE06": {"highest_filled": {"eV": 0.61, "share_near_the_defect": 0.54}, "lowest_empty": {"eV": 5.86, "share_near_the_defect": 0.0}}}, "top_over_its_two_ends_eV": {"r²SCAN": [0.25, 3.85]}, "top_over_the_lowest_form_eV": {"r²SCAN": 4.14}}], "lowest_route_along_[001]": {"hops_in_a_repeat": 12, "repeat_A": {"[001]": 0.84, "normal to [001]": 7.23}, "highest_hop": 3, "migration_barrier_eV": {"r²SCAN": 4.14, "HSE06": 4.2, "DD-PBE0": 4.18, "PBEsol": 3.95}}, "lowest_route_along_the_normal_to_[001]": {"hops_in_a_repeat": 12, "repeat_A": {"[001]": 0.84, "normal to [001]": 7.23}, "highest_hop": 3, "migration_barrier_eV": {"r²SCAN": 4.14, "HSE06": 4.2, "DD-PBE0": 4.18, "PBEsol": 3.95}}}], "result": {"in the perfect crystal": {"migration_barrier_eV": {"r²SCAN": 3.21, "HSE06": 3.36, "DD-PBE0": 3.32, "PBEsol": 3.08}}, "along [001]": {"migration_barrier_eV": {"r²SCAN": 4.14, "HSE06": 4.2, "DD-PBE0": 4.18, "PBEsol": 3.95}}, "along the normal to [001]": {"migration_barrier_eV": {"r²SCAN": 4.14, "HSE06": 4.2, "DD-PBE0": 4.18, "PBEsol": 3.95}}, "easiest_direction_less_the_perfect_crystal_eV": {"r²SCAN": 0.94, "HSE06": 0.85, "DD-PBE0": 0.86, "PBEsol": 0.87}, "agreement": "The methods agree on the sign. In r²SCAN, HSE06, DD-PBE0 and PBEsol the migration barrier is higher along the boundary. They span 0.09 eV, or 10% of the largest. A charged cell gives no segregation energy, so this doesn't say whether the boundary carries more or less than the crystal. A barrier can be higher only because the defect is bound.", "log10_rates": {"about": "The common logarithm of (kT/h) exp(−E/kT), per second, with that migration barrier as E. The prefactor is assumed, and entropies and correlation are left out, so it may be off by a few powers of ten. It's for a defect that is already there.", "at_400_C": {"easiest direction": {"r²SCAN": -17.8, "HSE06": -18.3, "DD-PBE0": -18.1, "PBEsol": -16.4, "spread": 1.9}, "perfect crystal": {"r²SCAN": -10.9, "HSE06": -12.0, "DD-PBE0": -11.7, "PBEsol": -9.9, "spread": 2.1}}, "at_1000_C": {"easiest direction": {"r²SCAN": -3.0, "HSE06": -3.2, "DD-PBE0": -3.1, "PBEsol": -2.2, "spread": 1.0}, "perfect crystal": {"r²SCAN": 0.7, "HSE06": 0.1, "DD-PBE0": 0.3, "PBEsol": 1.2, "spread": 1.1}}}}, "structures": {"of": "Si in place of Hf, with one Hf vacancy, at the boundary, relaxed in r²SCAN", "cell_A": [[9.7484, 7.2311, 0.0], [-6.1364, 7.2311, 0.0], [0.0, 0.0, 32.7046]], "boundary_at_z_A": 16.35, "symbols": "O O O O O O O O O O O O O O O O O O O O O O O O O O O O O O Hf Hf Hf Hf Hf Hf Hf Hf Hf Hf Hf Hf O O O O O O O O O O O O O O O O O O O O O O O O O O O O O O O O O O O O O O O O O O O O O O O O O O O O O O O O O O O O O O O O O O O O O O O O O O O O O O O O O O O O O O O O O O O O O O O O O O O O O O O O O O O O O O O O O O O O O O O O O O O O O O O O O O O O O O O O O O O O O O O O O O O O O O O O O O O O O O O O O O O O O O O O O O O O O O O O O O O O O O O O O O Hf Hf Hf Hf Hf Hf Hf Hf Hf Hf Hf Hf Hf Hf Hf Hf Hf Hf Hf Hf Hf Hf Hf Hf Hf Hf Hf Hf Hf Hf Hf Hf Hf Hf Hf Hf Hf Hf Hf Hf Hf Hf Hf Hf Hf Hf Hf Hf Hf Hf Hf Hf Hf Hf Hf Hf Hf Hf Hf Hf Hf Hf Hf Hf Hf Hf Hf Hf Hf Hf Hf Hf Hf Hf Hf Hf Hf Hf Hf Hf Hf Hf Hf Hf Hf Hf Hf Hf Hf Hf Hf Hf Hf Hf Si", "lowest_form_A": [[3.87, 0.85, 0.01], [1.18, 1.12, 0.36], [-0.11, 6.23, 1.72], [2.53, 6.29, 1.74], [2.33, 3.21, 1.88], [1.91, 6.83, 30.82], [2.95, 2.68, 30.96], [0.32, 2.62, 30.99], [0.76, 4.74, 32.35], [3.45, 4.46, 32.7], [3.03, 8.08, 0.01], [0.34, 8.35, 0.36], [-0.95, 13.46, 1.72], [1.69, 13.52, 1.74], [1.49, 10.44, 1.88], [1.07, 14.06, 30.82], [2.11, 9.91, 30.96], [-0.53, 9.85, 30.99], [-0.08, 11.97, 32.35], [2.61, 11.69, 32.7], [8.32, 8.08, 0.01], [5.64, 8.35, 0.36], [4.35, 13.46, 1.72], [6.98, 13.52, 1.74], [6.78, 10.44, 1.88], [6.36, 14.06, 30.82], [7.4, 9.91, 30.96], [4.77, 9.85, 30.99], [5.22, 11.97, 32.35], [7.9, 11.69, 32.7], [1.39, 6.67, 0.08], [4.88, 0.76, 1.82], [4.46, 4.38, 30.88], [1.81, 3.05, 32.62], [0.55, 13.9, 0.08], [4.03, 8.0, 1.82], [3.61, 11.61, 30.88], [0.97, 10.28, 32.62], [5.84, 13.9, 0.08], [9.33, 8.0, 1.82], [8.91, 11.61, 30.88], [6.26, 10.28, 32.62], [-0.29, 2.84, 2.06], [1.18, 1.03, 3.22], [3.86, 0.57, 3.65], [0.06, 4.76, 3.79], [2.72, 4.74, 3.84], [2.52, 2.62, 5.29], [-0.12, 2.56, 5.27], [1.38, 6.85, 5.46], [4.01, 6.33, 5.91], [0.4, 4.57, 6.75], [3.06, 4.01, 7.34], [0.04, 1.13, 7.41], [2.68, 1.06, 7.47], [1.6, 6.02, 8.91], [4.27, 6.15, 8.86], [1.35, 3.2, 9.11], [3.96, 2.6, 9.56], [0.31, 0.84, 10.4], [2.96, 0.35, 10.9], [4.58, 4.65, 10.85], [1.89, 4.53, 11.31], [1.45, 2.19, 12.5], [4.4, 2.35, 12.56], [0.67, 6.0, 12.86], [3.39, 5.98, 13.06], [4.59, 4.26, 14.96], [1.93, 4.13, 14.19], [1.81, 0.89, 14.58], [4.38, 1.02, 14.69], [3.04, 6.15, 15.91], [0.45, 6.48, 16.37], [1.24, 2.71, 16.28], [3.82, 2.42, 16.84], [4.25, 4.64, 18.02], [1.64, 4.54, 17.99], [2.71, 0.34, 18.26], [5.38, 0.81, 18.62], [3.8, 2.61, 19.61], [1.11, 3.11, 19.99], [4.06, 6.06, 20.17], [1.42, 6.1, 20.19], [2.42, 1.01, 21.62], [5.08, 1.06, 21.68], [2.74, 3.98, 21.78], [0.1, 4.52, 22.33], [3.7, 6.28, 23.12], [1.05, 6.83, 23.65], [4.86, 2.51, 23.8], [2.22, 2.55, 23.82], [2.38, 4.7, 25.23], [-0.27, 4.75, 25.29], [3.56, 0.42, 25.4], [0.9, 0.98, 25.95], [4.53, 2.74, 26.77], [1.88, 3.25, 27.24], [-0.48, 6.2, 27.41], [2.17, 6.24, 27.43], [3.2, 1.14, 28.86], [0.54, 1.15, 28.91], [3.46, 4.19, 29.05], [0.78, 4.64, 29.47], [-0.7, 6.46, 30.62], [-1.13, 10.07, 2.06], [0.34, 8.25, 3.22], [3.02, 7.79, 3.66], [-0.78, 11.99, 3.79], [1.88, 11.97, 3.84], [1.68, 9.82, 5.27], [-0.97, 9.79, 5.28], [0.54, 14.09, 5.45], [3.18, 13.58, 5.91], [-0.45, 11.8, 6.76], [2.2, 11.24, 7.29], [-0.81, 8.34, 7.41], [1.84, 8.25, 7.5], [0.81, 13.38, 8.86], [3.46, 13.34, 8.84], [0.51, 10.38, 9.06], [3.14, 9.87, 9.61], [-0.54, 8.08, 10.47], [2.08, 7.49, 10.89], [3.62, 11.92, 10.96], [1.04, 11.91, 11.04], [0.74, 9.96, 12.52], [3.65, 10.02, 12.64], [-0.25, 13.81, 12.71], [2.41, 13.41, 13.12], [3.66, 11.56, 14.73], [1.08, 11.35, 14.5], [0.79, 8.12, 14.47], [3.73, 8.23, 14.75], [2.29, 13.42, 16.02], [-0.42, 13.81, 16.4], [0.46, 9.76, 16.44], [3.03, 9.71, 16.74], [3.42, 11.87, 18.07], [0.78, 11.8, 18.0], [1.91, 7.57, 18.14], [4.54, 8.07, 18.63], [2.93, 9.84, 19.57], [0.26, 10.35, 20.0], [3.22, 13.32, 20.18], [0.57, 13.32, 20.22], [1.57, 8.24, 21.6], [4.22, 8.29, 21.67], [1.91, 11.21, 21.78], [-0.75, 11.75, 22.33], [2.86, 13.51, 23.12], [0.2, 14.07, 23.65], [4.02, 9.74, 23.8], [1.38, 9.78, 23.82], [1.53, 11.93, 25.23], [-1.11, 11.98, 25.29], [2.72, 7.66, 25.39], [0.06, 8.21, 25.95], [3.69, 9.97, 26.77], [1.04, 10.48, 27.24], [-1.32, 13.43, 27.41], [1.33, 13.47, 27.44], [2.36, 8.36, 28.86], [-0.3, 8.38, 28.91], [2.62, 11.42, 29.05], [-0.06, 11.87, 29.47], [-1.54, 13.69, 30.61], [4.16, 10.07, 2.05], [5.63, 8.26, 3.21], [8.31, 7.8, 3.65], [4.51, 12.0, 3.78], [7.18, 11.98, 3.84], [6.98, 9.84, 5.26], [4.32, 9.81, 5.26], [5.84, 14.09, 5.45], [8.48, 13.56, 5.93], [4.85, 11.81, 6.73], [7.51, 11.25, 7.3], [4.5, 8.37, 7.37], [7.14, 8.31, 7.45], [6.11, 13.36, 8.88], [8.76, 13.34, 8.89], [5.79, 10.43, 9.04], [8.43, 9.85, 9.56], [4.8, 8.12, 10.43], [7.44, 7.6, 10.89], [8.93, 11.86, 11.0], [6.29, 11.82, 11.09], [6.15, 9.69, 12.51], [8.72, 9.79, 12.58], [5.01, 13.72, 12.74], [7.76, 13.49, 13.05], [8.92, 11.51, 14.6], [6.34, 11.37, 14.45], [6.3, 8.17, 14.53], [8.92, 8.21, 14.59], [7.6, 13.39, 16.01], [4.9, 13.76, 16.42], [5.74, 9.82, 16.42], [8.35, 9.69, 16.71], [8.72, 11.86, 18.04], [6.09, 11.8, 18.0], [7.16, 7.59, 18.24], [9.83, 8.07, 18.59], [8.25, 9.85, 19.56], [5.56, 10.36, 20.0], [8.52, 13.29, 20.18], [5.87, 13.31, 20.23], [6.87, 8.25, 21.61], [9.52, 8.3, 21.68], [7.2, 11.2, 21.78], [4.55, 11.75, 22.34], [8.15, 13.51, 23.12], [5.5, 14.06, 23.66], [9.31, 9.74, 23.8], [6.67, 9.78, 23.82], [6.83, 11.93, 25.23], [4.18, 11.98, 25.29], [8.01, 7.66, 25.4], [5.35, 8.21, 25.95], [8.98, 9.97, 26.77], [6.34, 10.48, 27.24], [3.97, 13.43, 27.41], [6.63, 13.47, 27.44], [7.65, 8.36, 28.86], [4.99, 8.38, 28.91], [7.92, 11.42, 29.05], [5.23, 11.87, 29.47], [3.75, 13.69, 30.62], [3.92, 4.56, 2.07], [1.32, 6.51, 3.48], [1.28, 3.03, 3.64], [3.97, 4.32, 5.56], [3.92, 0.88, 5.71], [1.33, 2.8, 7.1], [0.41, 6.57, 7.27], [3.93, 0.62, 9.16], [3.09, 4.42, 9.41], [0.46, 6.38, 10.7], [0.37, 2.84, 10.88], [3.06, 0.83, 12.89], [0.46, 2.6, 14.28], [-0.55, 6.51, 14.59], [2.96, 0.64, 16.25], [2.89, 4.16, 16.19], [0.16, 2.88, 18.1], [0.26, 6.29, 18.36], [2.83, 4.36, 19.7], [3.73, 0.61, 19.95], [0.14, 6.52, 21.82], [1.04, 2.75, 21.98], [3.62, 0.83, 23.37], [3.65, 4.27, 23.54], [0.94, 2.98, 25.44], [0.99, 6.43, 25.64], [3.57, 4.51, 27.01], [4.46, 0.73, 27.18], [0.9, 6.65, 29.07], [1.77, 2.89, 29.24], [4.35, 0.95, 30.66], [3.07, 11.8, 2.07], [0.47, 13.73, 3.47], [0.43, 10.26, 3.64], [3.12, 11.56, 5.54], [3.07, 8.12, 5.72], [0.47, 10.01, 7.09], [-0.46, 13.83, 7.25], [3.05, 7.86, 9.26], [2.21, 11.66, 9.34], [-0.4, 13.55, 10.7], [-0.49, 10.15, 10.91], [2.19, 11.41, 12.76], [-0.4, 9.86, 14.25], [-1.42, 13.66, 14.52], [2.07, 7.95, 16.05], [1.98, 11.39, 16.3], [-0.7, 10.08, 18.1], [-0.63, 13.52, 18.39], [1.97, 11.6, 19.73], [2.85, 7.84, 19.88], [-0.71, 13.76, 21.82], [0.19, 9.98, 21.98], [2.77, 8.07, 23.34], [2.81, 11.5, 23.55], [0.09, 10.22, 25.44], [0.15, 13.66, 25.64], [2.73, 11.74, 27.01], [3.62, 7.96, 27.18], [0.06, 13.88, 29.07], [0.92, 10.12, 29.24], [3.51, 8.18, 30.66], [8.37, 11.79, 2.07], [5.77, 13.74, 3.47], [5.73, 10.26, 3.63], [8.43, 11.55, 5.54], [8.37, 8.12, 5.69], [5.77, 10.02, 7.07], [4.86, 13.82, 7.26], [8.38, 7.84, 9.13], [7.52, 11.65, 9.35], [4.9, 13.54, 10.72], [4.83, 10.12, 10.9], [7.51, 11.47, 12.78], [7.52, 7.94, 12.89], [4.88, 9.84, 14.3], [3.95, 13.66, 14.56], [7.4, 7.89, 16.23], [7.27, 11.37, 16.28], [4.58, 10.09, 18.12], [4.67, 13.51, 18.42], [7.28, 11.6, 19.73], [8.17, 7.85, 19.93], [4.59, 13.76, 21.84], [5.48, 9.98, 21.98], [8.06, 8.07, 23.36], [8.11, 11.5, 23.54], [5.39, 10.22, 25.44], [5.44, 13.66, 25.65], [8.03, 11.74, 27.01], [8.92, 7.96, 27.18], [5.35, 13.88, 29.07], [6.22, 10.12, 29.24], [8.81, 8.18, 30.66], [2.08, 5.14, 12.88]], "top_of_the_easiest_route_A": [[3.87, 0.85, 0.01], [1.18, 1.12, 0.36], [-0.11, 6.23, 1.72], [2.53, 6.29, 1.74], [2.33, 3.21, 1.88], [1.91, 6.83, 30.82], [2.95, 2.68, 30.96], [0.32, 2.62, 30.99], [0.76, 4.74, 32.35], [3.45, 4.46, 32.7], [3.03, 8.08, 0.01], [0.34, 8.35, 0.36], [-0.95, 13.46, 1.72], [1.69, 13.52, 1.74], [1.49, 10.44, 1.88], [1.07, 14.06, 30.82], [2.11, 9.91, 30.96], [-0.53, 9.85, 30.99], [-0.08, 11.97, 32.35], [2.61, 11.69, 32.7], [8.32, 8.08, 0.01], [5.64, 8.35, 0.36], [4.35, 13.46, 1.72], [6.98, 13.52, 1.74], [6.78, 10.44, 1.88], [6.36, 14.06, 30.82], [7.4, 9.91, 30.96], [4.77, 9.85, 30.99], [5.22, 11.97, 32.35], [7.9, 11.69, 32.7], [1.39, 6.67, 0.08], [4.88, 0.76, 1.82], [4.46, 4.38, 30.88], [1.81, 3.05, 32.62], [0.55, 13.9, 0.08], [4.03, 8.0, 1.82], [3.61, 11.61, 30.88], [0.97, 10.28, 32.62], [5.84, 13.9, 0.08], [9.33, 8.0, 1.82], [8.91, 11.61, 30.88], [6.26, 10.28, 32.62], [-0.29, 2.84, 2.06], [1.18, 1.02, 3.22], [3.86, 0.57, 3.65], [0.08, 4.77, 3.79], [2.74, 4.75, 3.84], [2.55, 2.62, 5.25], [-0.1, 2.57, 5.28], [1.42, 6.86, 5.45], [4.06, 6.35, 5.91], [0.42, 4.59, 6.74], [3.07, 4.04, 7.29], [0.08, 1.13, 7.4], [2.72, 1.09, 7.46], [1.72, 6.14, 8.86], [4.36, 6.12, 8.88], [1.37, 3.2, 9.04], [4.03, 2.66, 9.54], [0.41, 0.9, 10.36], [3.09, 0.37, 10.92], [4.52, 4.69, 11.0], [1.87, 4.57, 11.07], [1.65, 2.43, 12.61], [4.25, 2.52, 12.43], [0.61, 6.62, 12.65], [3.28, 6.27, 13.03], [4.66, 4.45, 14.21], [2.05, 4.12, 14.41], [2.13, 0.76, 15.13], [4.64, 0.98, 14.38], [3.15, 6.12, 15.89], [0.51, 6.46, 16.35], [1.06, 2.92, 16.29], [4.22, 2.86, 16.31], [4.13, 4.66, 18.12], [1.55, 4.55, 18.06], [2.93, 0.46, 17.84], [5.41, 0.84, 18.63], [3.68, 2.56, 19.44], [1.03, 3.02, 19.96], [3.99, 6.04, 20.24], [1.36, 6.06, 20.23], [2.34, 1.03, 21.54], [4.98, 1.05, 21.61], [2.71, 3.91, 21.77], [0.06, 4.5, 22.33], [3.62, 6.24, 23.14], [0.98, 6.82, 23.67], [4.82, 2.47, 23.79], [2.18, 2.52, 23.82], [2.33, 4.68, 25.24], [-0.31, 4.74, 25.3], [3.54, 0.4, 25.36], [0.88, 0.96, 25.96], [4.49, 2.72, 26.76], [1.85, 3.24, 27.25], [-0.5, 6.18, 27.42], [2.15, 6.22, 27.45], [3.18, 1.13, 28.86], [0.52, 1.15, 28.92], [3.46, 4.18, 29.05], [0.77, 4.64, 29.48], [-0.7, 6.45, 30.63], [-1.13, 10.07, 2.07], [0.34, 8.26, 3.22], [3.02, 7.81, 3.65], [-0.76, 12.0, 3.79], [1.9, 11.98, 3.84], [1.71, 9.85, 5.27], [-0.94, 9.81, 5.28], [0.57, 14.09, 5.45], [3.21, 13.58, 5.92], [-0.42, 11.82, 6.75], [2.23, 11.27, 7.32], [-0.76, 8.36, 7.4], [1.89, 8.31, 7.46], [0.87, 13.39, 8.87], [3.5, 13.35, 8.88], [0.54, 10.44, 9.07], [3.19, 9.89, 9.56], [-0.43, 8.12, 10.38], [2.18, 7.6, 10.86], [3.69, 11.91, 11.05], [1.03, 11.86, 11.11], [0.88, 9.71, 12.49], [3.53, 9.77, 12.55], [-0.25, 13.87, 12.67], [2.4, 13.4, 13.11], [3.56, 11.33, 14.71], [1.04, 11.29, 14.56], [1.05, 8.17, 14.55], [3.65, 8.24, 14.58], [2.04, 13.4, 16.11], [-0.55, 13.9, 16.43], [0.55, 9.67, 16.54], [3.07, 9.58, 16.78], [3.26, 11.76, 18.05], [0.65, 11.79, 17.98], [1.89, 7.48, 18.23], [4.46, 8.05, 18.71], [2.86, 9.83, 19.65], [0.17, 10.38, 20.01], [3.07, 13.36, 20.27], [0.46, 13.29, 20.23], [1.49, 8.23, 21.63], [4.15, 8.26, 21.74], [1.85, 11.2, 21.79], [-0.8, 11.73, 22.37], [2.82, 13.5, 23.15], [0.15, 14.05, 23.69], [3.97, 9.73, 23.83], [1.34, 9.76, 23.83], [1.49, 11.92, 25.24], [-1.16, 11.96, 25.3], [2.68, 7.64, 25.41], [0.04, 8.2, 25.97], [3.65, 9.96, 26.79], [1.01, 10.48, 27.25], [-1.34, 13.41, 27.42], [1.31, 13.46, 27.46], [2.33, 8.36, 28.87], [-0.33, 8.38, 28.91], [2.61, 11.41, 29.05], [-0.07, 11.87, 29.48], [-1.55, 13.68, 30.63], [4.17, 10.07, 2.06], [5.64, 8.26, 3.22], [8.32, 7.8, 3.65], [4.53, 12.0, 3.79], [7.2, 11.98, 3.84], [7.0, 9.85, 5.26], [4.35, 9.81, 5.28], [5.87, 14.09, 5.46], [8.51, 13.58, 5.92], [4.88, 11.82, 6.75], [7.53, 11.26, 7.3], [4.54, 8.36, 7.4], [7.18, 8.31, 7.46], [6.18, 13.4, 8.88], [8.82, 13.34, 8.9], [5.84, 10.43, 9.04], [8.48, 9.89, 9.57], [4.84, 8.13, 10.39], [7.51, 7.6, 10.9], [8.97, 11.89, 11.04], [6.33, 11.86, 11.08], [6.11, 9.75, 12.5], [8.8, 9.69, 12.54], [5.05, 14.03, 12.69], [7.7, 13.4, 13.09], [9.11, 11.62, 14.28], [6.47, 11.26, 14.48], [6.32, 8.14, 14.52], [8.99, 8.32, 14.75], [7.77, 13.45, 15.94], [5.41, 13.09, 16.36], [5.62, 9.73, 16.4], [8.17, 9.88, 16.64], [8.63, 11.89, 18.05], [6.08, 11.47, 18.15], [7.04, 7.62, 18.31], [9.68, 8.02, 17.58], [8.25, 9.73, 19.52], [5.5, 10.26, 20.13], [8.52, 13.28, 20.14], [6.0, 13.29, 20.3], [6.8, 8.18, 21.66], [9.45, 8.29, 21.66], [7.2, 11.09, 21.82], [4.52, 11.74, 22.34], [8.1, 13.48, 23.1], [5.45, 14.06, 23.61], [9.28, 9.71, 23.81], [6.64, 9.74, 23.88], [6.8, 11.92, 25.23], [4.15, 11.97, 25.31], [7.98, 7.63, 25.42], [5.33, 8.2, 25.98], [8.96, 9.96, 26.78], [6.31, 10.48, 27.26], [3.95, 13.42, 27.43], [6.6, 13.47, 27.42], [7.63, 8.36, 28.87], [4.97, 8.38, 28.92], [7.91, 11.42, 29.05], [5.23, 11.87, 29.48], [3.75, 13.68, 30.63], [3.92, 4.56, 2.06], [1.33, 6.51, 3.46], [1.29, 3.03, 3.63], [4.0, 4.34, 5.53], [3.94, 0.9, 5.7], [1.35, 2.8, 7.05], [0.45, 6.6, 7.24], [3.99, 0.66, 9.16], [3.11, 4.43, 9.32], [0.5, 6.33, 10.66], [0.43, 2.88, 10.87], [3.14, 4.23, 12.73], [3.08, 0.7, 12.98], [0.47, 2.75, 14.33], [-0.41, 6.52, 14.46], [2.72, 4.22, 16.35], [0.01, 2.86, 18.06], [0.19, 6.27, 18.39], [2.74, 4.34, 19.75], [3.61, 0.52, 19.78], [0.06, 6.51, 21.82], [0.98, 2.7, 21.96], [3.55, 0.81, 23.29], [3.6, 4.23, 23.56], [0.9, 2.97, 25.44], [0.96, 6.41, 25.65], [3.54, 4.5, 27.01], [4.43, 0.71, 27.15], [0.88, 6.65, 29.07], [1.76, 2.89, 29.24], [4.35, 0.95, 30.65], [3.08, 11.79, 2.06], [0.48, 13.74, 3.46], [0.45, 10.26, 3.64], [3.15, 11.57, 5.55], [3.1, 8.13, 5.69], [0.51, 10.04, 7.09], [-0.39, 13.83, 7.25], [3.16, 7.89, 9.14], [2.25, 11.68, 9.39], [-0.34, 13.57, 10.69], [-0.4, 10.13, 10.94], [2.24, 11.46, 12.93], [2.24, 8.03, 12.88], [-0.51, 9.92, 14.73], [-1.32, 13.73, 14.49], [2.16, 7.85, 16.24], [2.02, 11.29, 16.39], [-0.77, 10.1, 18.16], [-0.73, 13.51, 18.43], [1.93, 11.64, 19.71], [2.81, 7.82, 19.98], [-0.79, 13.71, 21.88], [0.14, 9.95, 21.98], [2.7, 8.05, 23.38], [2.77, 11.51, 23.54], [0.06, 10.2, 25.44], [0.11, 13.63, 25.66], [2.71, 11.74, 27.01], [3.6, 7.95, 27.18], [0.04, 13.88, 29.08], [0.91, 10.12, 29.24], [3.5, 8.18, 30.66], [8.37, 11.8, 2.06], [5.78, 13.74, 3.47], [5.74, 10.27, 3.63], [8.45, 11.57, 5.53], [8.4, 8.12, 5.69], [5.81, 10.04, 7.06], [4.9, 13.82, 7.28], [8.45, 7.87, 9.14], [7.54, 11.68, 9.34], [4.96, 13.6, 10.81], [4.88, 10.16, 10.87], [7.55, 11.41, 12.76], [7.65, 7.87, 12.94], [4.93, 9.89, 14.35], [7.21, 8.09, 16.36], [7.05, 11.51, 16.43], [4.5, 10.12, 18.25], [3.81, 14.18, 15.96], [7.21, 11.56, 19.8], [8.01, 7.78, 20.06], [4.56, 13.72, 21.7], [5.42, 9.94, 22.07], [8.04, 8.03, 23.4], [8.09, 11.48, 23.56], [5.35, 10.2, 25.46], [5.42, 13.66, 25.59], [8.0, 11.74, 27.01], [8.9, 7.95, 27.19], [5.34, 13.88, 29.06], [6.21, 10.12, 29.24], [8.8, 8.18, 30.66], [2.88, -0.1, 16.34]]}, "run_times": ["search for forms and paths on the learned potential PET-MAD, 4 runs (239 to 323 atoms): 10 to 20,650 s each on 16 vCPUs (AMD EPYC, AMD EPYC 9755, Intel Xeon).", "r²SCAN relaxations of forms, paths and saddles in the DFT code, 115 runs (239 to 323 atoms): 10 to 685 s each on one H100.", "search for forms and paths on the learned potential PET-MAD, 29 runs (239 to 323 atoms): 3 to 9,935 s each on 8 vCPUs (AMD EPYC, AMD EPYC 9755, Intel Xeon).", "r²SCAN single point, with a search for lower electronic states, in the DFT code, 17 runs (239 to 323 atoms): 27 to 60 s each on one H100.", "HSE06 stresses of the perfect crystal, for its lattice, in the DFT code (12 atoms): 42 s on 16 vCPUs (AMD EPYC).", "HSE06 single point, with a search for lower electronic states, in the DFT code, 6 runs (239 to 323 atoms): 85 to 163 s each on one H100.", "r²SCAN electronic permittivity of the perfect crystal (12 atoms): 29 s on 16 vCPUs (AMD EPYC).", "DD-PBE0 stresses of the perfect crystal, for its lattice, in the DFT code (12 atoms): 34 s on 16 vCPUs (AMD EPYC).", "DD-PBE0 single point, with a search for lower electronic states, in the DFT code, 6 runs (239 to 323 atoms): 97 to 190 s each on one H100.", "PBEsol stresses of the perfect crystal, for its lattice, in the DFT code (12 atoms): 10 s on 16 vCPUs (AMD EPYC).", "PBEsol single point, with a search for lower electronic states, in the DFT code, 6 runs (239 to 323 atoms): 16 to 35 s each on one H100.", "r²SCAN single point, with a search for lower electronic states, in the DFT code (324 atoms): 47 s on one H200.", "HSE06 single point, with a search for lower electronic states, in the DFT code, 2 runs (240 to 324 atoms): 86 to 142 s each on one H200.", "DD-PBE0 single point, with a search for lower electronic states, in the DFT code, 2 runs (240 to 324 atoms): 99 to 173 s each on one H200.", "PBEsol single point, with a search for lower electronic states, in the DFT code, 2 runs (240 to 324 atoms): 21 to 27 s each on one H200.", "r²SCAN band edges of the perfect crystal (12 atoms): 5 s on 16 vCPUs (AMD EPYC).", "HSE06 band edges of the perfect crystal (12 atoms): 14 s on 16 vCPUs (AMD EPYC).", "DD-PBE0 band edges of the perfect crystal (12 atoms): 16 s on 16 vCPUs (AMD EPYC).", "PBEsol band edges of the perfect crystal (12 atoms): 4 s on 16 vCPUs (AMD EPYC).", "r²SCAN relaxations of forms, paths and saddles in the DFT code, 41 runs (239 atoms): 140 to 3,315 s each on 16 vCPUs (AMD EPYC 9755, Intel Xeon 6975P-C, Intel Xeon Platinum 8175M, Intel Xeon Platinum 8259CL, Intel Xeon Platinum 8488C)."]}